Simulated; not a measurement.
{"formula": "Zr2TiZnC", "space_group": "P4/mmm", "property": "electric field gradients and quadrupole couplings", "method": {"name": "r²SCAN", "program": "dft", "known_error": "In our tests on 74 crystals, none a known magnet or with a U, 83 quadrupole couplings lay typically 10% from the measured ones, but small ones can be far off, and in four salts with nearly degenerate d orbitals Fe's Mössbauer splittings were mostly 1.6 to 3 times too large."}, "notes": ["The gradients are for atoms at rest. Vzz is the tensor's principal value of largest size. A coupling is the size of eQVzz/h, for the isotope's tabulated quadrupole moment Q (Stone, IAEA, INDC(NDS)-0833, 2021).", "The gradients are those of the magnetic state, whose order, uneven filling of the orbitals or slight distortion can give a site a gradient or an asymmetry that the structure's symmetry forbids. Where it makes a site's atoms differ, the largest is given. An NQR line leaves out the hyperfine field of that order, which would split it."], "caution": "Some of these results are doubtful; see the notes after them.", "structure": {"cell": {"a": 4.513, "c": 4.172}, "sites": [["Zr", "2e", 0, 0.5, 0.5], ["Ti", "1a", 0, 0, 0], ["Zn", "1c", 0.5, 0.5, 0], ["C", "1b", 0, 0, 0.5]], "relaxed_in": "r²SCAN", "starting_structure": "a calculated one from the Alexandria database"}, "values": {"sites": {"Zr": {"Vzz_1e21_V_per_m2": -21.8, "asymmetry": 0.01, "isotope": "91Zr", "quadrupole_coupling_size_MHz": 92.8, "highest_NQR_line_MHz": 27.8}, "Ti": {"Vzz_1e21_V_per_m2": -14.1, "asymmetry": 0.0, "isotope": "49Ti", "quadrupole_coupling_size_MHz": 84.1, "highest_NQR_line_MHz": 18.0}, "Zn": {"Vzz_1e21_V_per_m2": -1.61, "asymmetry": 0.0, "Vzz_axis": "along c", "isotope": "67Zn", "quadrupole_coupling_size_MHz": 4.76, "highest_NQR_line_MHz": 1.43}, "C": {"Vzz_1e21_V_per_m2": -0.39, "asymmetry": 0.0}}}, "ground_state": {"method": "r²SCAN", "program": "dft", "energy_above_hull_meV_per_atom": 73, "magnetic_order": "antiferromagnetic"}, "notes_on_the_results": {"notes": ["At Zr, Ti and C, a coarser mesh of k-points may change the gradient by up to a quarter, or by 0.04 × 10²¹ V/m² where it is small.", "The remaining notes are on the crystal's structure and ground state.", "Only some starts reach its moments, and DFT often gives such a metal moments that the real one lacks, so this one's may not be real."]}, "run_times": {"this_property": ["r²SCAN single point with electric field gradients, 2 runs (10 atoms, spin-polarised): 34 s (1,152 k-points) and 65 s (2,400 k-points) on 16 vCPUs (AMD EPYC)."]}}